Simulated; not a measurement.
{"formula": "CsC2O2", "space_group": "C2/m", "property": "elastic stiffness", "method": {"name": "r²SCAN, from the stresses under strains of about 1% with the atoms relaxed, at 0 K", "program": "dft", "known_error": "In our tests of r²SCAN on semiconductors and insulators without moments, the bulk modulus was typically 6% from the measured one (167 crystals), and the shear modulus 4%, mostly too high (57)."}, "notes": ["The constants are the independent ones, in Voigt's notation, with x along a and y in the plane of a and b.", "The first three moduli are a polycrystal's, as Hill's means of Reuss's and Voigt's bounds, and they give the sound speeds and the Debye temperature. The hydrostatic bulk modulus is a single crystal's, in the limit of zero pressure. The minimum conductivity is Cahill's estimate of what vibrations alone would carry in the same solid fully disordered, at high temperature, and isn't the crystal's.", "An elastically stable crystal can still have unstable vibrations.", "The remaining notes are on the crystal's structure and ground state.", "The gap in r²SCAN is typically 20 to 30% too narrow, by our tests."], "caution": "Some of these results are doubtful; see the notes after them.", "structure": {"cell": {"a": 11.116, "b": 7.018, "c": 4.836, "beta": 92.25}, "sites": [["Cs", "4i", 0.154, 0, 0.2977], ["C", "8j", 0.0476, 0.3948, 0.8975], ["O", "8j", 0.1045, 0.2672, 0.7779]], "relaxed_in": "r²SCAN", "starting_structure": "a calculated one from the Materials Project"}, "values": {"bulk_modulus_GPa": 18.7, "shear_modulus_GPa": 6.7, "young_modulus_GPa": 17.9, "poisson_ratio": 0.34, "elastically_stable": true, "elastic_constants_GPa": {"C11": 28.9, "C12": 11.5, "C13": 15.4, "C22": 46.9, "C23": 22.5, "C33": 26.1, "C44": 8.1, "C55": 6.1, "C66": 6.8, "C15": -7.5, "C25": -2.6, "C35": -4.8, "C46": -2.6}, "density_g_per_cm3": 3.33, "hydrostatic_bulk_modulus_GPa": 15.1, "bulk_modulus_bounds_GPa": [15.1, 22.3], "shear_modulus_bounds_GPa": [5.6, 7.7], "universal_anisotropy_index": 2.3, "bulk_over_shear_modulus": 2.81, "young_moduli_along_x_y_z_GPa": [15.6, 27.0, 11.3], "linear_compressibilities_along_x_y_z_per_TPa": [36.8, 3.64, 25.8], "longitudinal_sound_speed_km_per_s": 2.88, "transverse_sound_speed_km_per_s": 1.41, "mean_sound_speed_km_per_s": 1.59, "debye_temperature_K": 178, "minimum_lattice_thermal_conductivity_W_per_m_K": 0.45}, "ground_state": {"method": "r²SCAN", "program": "dft", "energy_above_hull_meV_per_atom": 239, "magnetic_order": "none"}, "notes_on_the_results": {"notes": ["The crystal is so anisotropic that its polycrystal's moduli are only a rough guide."]}, "run_times": {"this_property": ["r²SCAN relaxation in a fixed cell for the elastic constants, 9 runs (10 atoms, 96 k-points): from 6 s (1 step) to 14 s (6 steps) on 16 vCPUs (AMD EPYC), summing to 87 s."]}}